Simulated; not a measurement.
{"formula": "CaPt5", "space_group": "P6/mmm", "property": "Raman spectrum", "method": {"name": "harmonic modes at Γ, from force constants by perturbation theory in r²SCAN", "program": "The DFT code, with our own scripts for the modes and their symmetries", "known_error": "In our tests on 8 metals, half of 23 measured Raman lines were met within 2.1%, but three were 13 to 15% off."}, "notes": ["The lines' areas aren't calculated.", "The k-points can move a metal's low modes far: in our tests a denser mesh raised one by half in one metal, and made a large imaginary one real in another.", "The values leave out spin–orbit coupling."], "caution": "Some of these results are doubtful; see the notes after them.", "values": {"lines_allowed_by_symmetry": 1, "strongest_line_cm-1": 100, "strongest_line_percent_of_area": null, "strongest_line_efficiency_1e-9_per_cm_per_sr": null, "total_efficiency_1e-9_per_cm_per_sr": null, "lines": [{"frequency_cm-1": 100, "symmetry": "E2g", "kinetic_energy_and_motion": "Pt 100%"}], "optical_modes_by_where_symmetry_allows_them": {"Raman": "E2g", "infrared": "2A2u + 3E1u", "neither Raman nor infrared": "B1g + B1u + B2u + E2u"}}, "structure": {"cell": {"a": 5.352, "c": 4.385}, "sites": [["Ca", "1a", 0, 0, 0], ["Pt", "2c", "1/3", "2/3", 0], ["Pt", "3g", 0.5, 0, 0.5]], "relaxed_in": "r²SCAN", "starting_structure": "a calculated one from the Materials Project"}, "ground_state": {"method": "r²SCAN", "program": "dft", "energy_above_hull_meV_per_atom": 0, "magnetic_order": "none"}, "notes_on_the_results": {"notes": ["In r²SCAN the crystal has no gap, so any laser would be in resonance.", "A separate calculation of its harmonic spectrum, by frozen waves, found no imaginary mode at its own wavevectors."]}, "run_times": {"this_property": ["r²SCAN DFPT Γ-point phonons with their ground state (6 atoms, 891 k-points): 4.9 min on 16 vCPUs (AMD EPYC)."]}}